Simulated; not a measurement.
{"formula": "Tl3TiSb3S8", "space_group": "R-3m", "property": "relaxed structure and formation energy", "method": {"name": "r²SCAN+rVV10", "program": "our DFT code"}, "notes": ["A learned potential took the relaxation's first steps, and DFT finished it. No distortion of lower symmetry was looked for, except any that an order of spins or orbitals brings, so the crystal may be unstable against one.", "The values with spin–orbit coupling rest on a further run, with no atom moved. All the others leave it out. In our tests on six compounds, our DFT code and VASP differed by 0.01 eV per atom on average in the coupling's effect on the formation energy.", "The hull is built from a list of measured and predicted phases of these elements, in the same method. Most of those were relaxed by a learned potential and then loosely by DFT, which in a few left the potential's cell as it was.", "In our tests the cohesive energies of 22 transition metals missed by 0.4 eV per atom on average, and a compound carries its elements' errors in proportion.", "Without spin–orbit coupling, which lowers free atoms of Tl, Pb, Bi and Po, the cohesive energy is too high.", "A label such as S1 counts that element's sites, in the structure's order.", "Our list of phases has no other structure of this formula, so none was compared.", "With spin–orbit coupling a gap in r²SCAN+rVV10 is usually too narrow, so it needn't be nearer the real one than the gap without."], "caution": "Some of these results are doubtful; see the notes after them.", "structure": {"cell": {"a": 7.738, "c": 22.273}, "sites": [["Tl", "9d", 0.5, 0, 0.5], ["Ti", "3a", 0, 0, 0], ["Sb", "9e", 0.5, 0, 0], ["S", "6c", 0, 0, 0.2634], ["S", "18h", 0.1532, 0.8468, 0.063]], "relaxed_in": "r²SCAN+rVV10", "before_relaxation": {"source": "a calculated one from the Alexandria database", "space_group": "R-3m", "cell": {"a": 7.822, "c": 22.595}, "sites": [["Tl", "9d", 0.5, 0, 0.5], ["Ti", "3a", 0, 0, 0], ["Sb", "9e", 0.5, 0, 0], ["S", "6c", 0, 0, 0.2642], ["S", "18h", 0.1526, 0.8474, 0.062]]}}, "values": {"formation_energy_eV_per_atom": -0.598, "energy_above_hull_meV_per_atom": 40, "cohesive_energy_eV_per_atom": 3.6, "band_gap_eV": 0.42, "gap_is_direct": false, "least_direct_gap_eV": 0.7, "density_g_per_cm3": 5.53, "volume_Å3_per_atom": 25.67, "magnetic_order": "none", "formation_energy_with_spin_orbit_eV_per_atom": -0.563, "band_gap_with_spin_orbit_eV": 0.28, "least_direct_gap_with_spin_orbit_eV": 0.55, "dimensions_of_bonding": 3, "is_polar": false, "nearest_neighbours_Å": {"Ti–S": 2.49, "Sb–S": 2.72, "Tl–S": 3.1}, "neighbours": {"Tl": "6 S (2 at 3.10 and 4 at 3.16 Å)", "Ti": "6 S at 2.49 Å [TiS₆ octahedron]", "Sb": "6 S at 2.72 Å [SbS₆ octahedron, angles 79 to 101°]", "S1": "3 Sb at 2.72 Å and 3 Tl at 3.10 Å", "S2": "1 Ti at 2.49 Å, 2 Sb at 2.72 Å and 2 Tl at 3.16 Å"}, "shortest_distances_of_other_pairs_Å": {"Tl–Tl": 3.87, "Ti–Sb": 3.87, "Sb–Sb": 3.87}, "lowest_mixture_of_other_formulas": [{"formula": "TlSbS2", "space_group": "P-1", "share_of_atoms": 0.8, "formation_energy_eV_per_atom": -0.419}, {"formula": "TiS2", "space_group": "P-3m1", "share_of_atoms": 0.2, "formation_energy_eV_per_atom": -1.515, "structure_is_from": "the Materials Project"}], "energy_above_that_mixture_meV_per_atom": 40}, "notes_on_the_results": {"notes": ["With a gap as narrow as this crystal's, r²SCAN+rVV10 can put the wrong valley lowest, as it does in Ge.", "Through its 6 S, Tl shares edges with 4 Tl, 2 Ti and 4 Sb, and corners with 6 Sb. Through its 6 S, Ti shares edges with 6 Tl and 6 Sb. Through its 6 S, Sb shares edges with 4 Tl, 2 Ti and 4 Sb, and corners with 6 Tl.", "The formation energy is relative to hcp Tl, ω-Ti (lower in r²SCAN+rVV10 than its usual form), rhombohedral Sb and orthorhombic S₈.", "No moments survive from a start with parallel spins.", "The band gap is indirect, from the zone-boundary point k = (0, 0.5, 1) to Γ. The least direct gap lies at Γ. Here k is in the reciprocal axes of the conventional cell.", "Spin–orbit coupling changes the gap by at most a third, and on average narrows the direct gaps by under a third of the least one, so the bands are taken not to be inverted by it.", "In r²SCAN+rVV10, a gap as narrow as this crystal's is often half the real one, or less."], "on_the_method": {"known_error": "On compounds with a large volume per atom in our tests, it missed measured formation enthalpies by 0.06 eV per atom and volumes by 1.7% on average. Its competing phases and elements may have used any of our builds. Put on one zero, their energies agreed within 0.13 meV per atom in nine of ten, but about one magnetic run in fifty ended in another state."}}, "run_times": {"relaxation_and_ground_state": ["The learned potential PET-MAD, first guess at the structure, which DFT may not use (15 atoms): 18 s on 4 vCPUs (AMD EPYC).", "Our DFT code, r²SCAN+rVV10 single point, 3 runs (15 atoms): from 13 s (50 k-points) to 23 s (128 k-points) on 4 vCPUs (Intel Xeon), summing to 50 s.", "Our DFT code, r²SCAN+rVV10 relaxation, 2 runs (15 atoms): 7 s (100 k-points, 3 steps) and 19 s (4×4×4 k-mesh, 6 steps) on 16 vCPUs.", "Our DFT code, r²SCAN+rVV10 single point with band energies (15 atoms, 4×4×4 k-mesh, bands at 61 k-points): 20 s on 16 vCPUs (AMD EPYC).", "Our DFT code, r²SCAN+rVV10 single point with band energies (15 atoms, 4×4×4 k-mesh, bands at 8 k-points): 16 s on 4 vCPUs (Intel Xeon).", "Our DFT code, r²SCAN+rVV10+SOC single point with band energies, 2 runs (15 atoms, 50 k-points): 11 s (bands at 9 k-points) and 24 s (with a search for the band edges over many further k-points) on 16 vCPUs (Intel Xeon).", "Together these used 27 vCPU-minutes."]}}